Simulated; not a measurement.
{"formula": "Sc6Co2Al", "space_group": "Immm", "property": "orbital make-up of the electronic states", "method": {"name": "r²SCAN, with Löwdin's projections of the states", "program": "our DFT code", "known_error": "In our tests on 61 crystals, our DFT code and VASP agreed within 0.05 eV on a centre and 1 point on a share nine times in ten, but another choice of orbitals often changes a share by 10 to 60% of itself, and typically moves a centre by 0.1 eV, or by 0.3 for an early metal's d and 0.7 for a metal's p."}, "notes": ["Our DFT code projects the states on free atoms' orbitals, made orthogonal by Löwdin's method, and our own script averages over energy, so counts and shares are approximate.", "A shell's centre is the mean energy of the middle 80% of its filled states, over all its element's atoms, and its marks are the means around their 10% and 90% points. Its count includes its share of the bonds, so a formally empty shell has one too.", "Energies are from the Fermi level, and states are counted down to −12 eV, or −17 for Sc 3d and Al 3p. A shell may have gaps between its marks, so its centre is a mean and needn't be a level. Weight in a distant band can pull a mark far out, and the centre too.", "Densities of states are of both spins, and are converged to about 5%, except beside narrow peaks and in dips. Those at the Fermi level are averaged over about 0.1 eV, so beside a steep edge they take in its tail.", "The rest of the states lies in shells that aren't named, such as most elements' outer s, or in no orbital, as between the atoms. Most metals' empty p shells aren't projected on, so their neighbours' counts and shares take in part of that weight.", "The d shell of Sc is wide enough to take in part of the neighbours' states, so its weight in the filled states and at the Fermi level can be too high.", "The remaining notes are on the crystal's structure and ground state.", "r²SCAN puts the magnetic metals Cr, Fe and Co too low in energy beside many of their compounds, so one that has been made can seem unstable, most of all where that element is among its competing phases."], "caution": "The crystal's structure or ground state is in some doubt; see the notes after the results.", "values": {"filled_shells": {"Sc 3d": {"electrons_per_atom": 1.8, "centre_eV": -1.35, "lower_mark_eV": -3.0, "upper_mark_eV": -0.2}, "Co 3d": {"electrons_per_atom": 8.0, "centre_eV": -1.69, "lower_mark_eV": -2.6, "upper_mark_eV": -0.7}, "Al 3p": {"electrons_per_atom": 2.9, "centre_eV": -1.78, "lower_mark_eV": -3.6, "upper_mark_eV": -0.5}}, "states_at_the_fermi_level_per_eV_per_atom": 0.85, "mean_states_per_eV_per_atom_in_ranges_from_the_fermi_level": {"−1.5 to 0 eV": 1.15, "−0.3 to 0 eV": 0.9, "0 to 0.3 eV": 0.63, "0 to 1.5 eV": 1.11}, "shares_at_the_fermi_level_percent": {"Sc 3d": 68, "Co 3d": 12, "Al 3p": 3, "the rest": 17}, "states_at_the_fermi_level_per_eV_per_atom_of_its_element": {"Sc 3d": 0.87, "Co 3d": 0.47, "Al 3p": 0.25}}, "structure": {"cell": {"a": 8.671, "b": 8.832, "c": 9.206}, "sites": [["Sc", "8l", 0, 0.2968, 0.2386], ["Sc", "8m", 0.1926, 0, 0.1758], ["Sc", "8n", 0.2824, 0.3148, 0], ["Co", "4g", 0, 0.1635, 0], ["Co", "4i", 0, 0, 0.3805], ["Al", "2b", 0, 0.5, 0.5], ["Al", "2d", 0.5, 0, 0.5]], "relaxed_in": "r²SCAN", "starting_structure": "a calculated one from the Alexandria database"}, "ground_state": {"method": "r²SCAN", "program": "our DFT code", "energy_above_hull_meV_per_atom": 13, "magnetic_order": "antiferromagnetic", "kind_of_order_is_decided_in_this_method": false}, "notes_on_the_results": {"notes": ["Within 1.5 eV of the Fermi level the density of states, per eV and atom and averaged over about 0.1 eV, is highest (1.85) at +1.25 eV. Within 1.5 eV of the Fermi level it is lowest (0.56) at +0.20 eV.", "The remaining notes are on the crystal's structure and ground state.", "The magnetic order is undecided, since the lowest states are too close to rank with confidence. DFT often gives a metal weak moments that the real one lacks, so this one's may not be real."]}, "run_times": {"this_property": ["Our DFT code, r²SCAN single point with density of states (36 atoms, 4×4×4 k-mesh, 448-point k-mesh for the density of states, spin-polarised): 6.8 min on 16 vCPUs (AMD EPYC)."]}}